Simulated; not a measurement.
{"formula": "IrNb3S6", "space_group": "P6_322", "property": "band gap", "method": {"name": "HSE06, without phonons or spin–orbit coupling, but for the values that name the coupling", "program": "dft", "known_error": "In our tests HSE06 closed several narrow gaps, of up to 0.3 eV, and an optical one of 0.75 eV. A zero can also be false where the real crystal has a lower symmetry."}, "notes": ["The calculation keeps the crystal's symmetry, so it could miss a gap that needs orbitals or charges to order, or atoms to pair."], "values": {"band_gap_eV": 0.0, "band_gap_with_spin_orbit_eV": 0.0}, "structure": {"cell": {"a": 5.789, "c": 11.943}, "sites": [["Ir", "2c", "1/3", "2/3", 0.25], ["Nb", "2a", 0, 0, 0], ["Nb", "4f", "1/3", "2/3", 0.5033], ["S", "12i", 0.001, 0.3323, 0.8683]], "relaxed_in": "r²SCAN", "starting_structure": "a calculated one from the Open Quantum Materials Database"}, "ground_state": {"method": "r²SCAN", "program": "dft", "energy_above_hull_meV_per_atom": 29, "band_gap_eV": 0.0, "band_gap_with_spin_orbit_eV": 0.0, "magnetic_order": "none"}, "notes_on_the_results": {"notes": ["The valence and conduction bands overlap, by at least 0.27 eV.", "When HSE06 is made self-consistent with spin–orbit coupling, any gap is still under 0.05 eV."]}, "run_times": {"this_property": ["HSE06 single point with band energies (20 atoms, 75 k-points, bands at 11 k-points): 82 s on 16 vCPUs (AMD EPYC).", "HSE06 single point (20 atoms, 75 k-points): 28 s on 16 vCPUs (AMD EPYC).", "HSE06+SOC single point with band energies (20 atoms, 75 k-points, bands at 2 k-points): 11 min on 16 vCPUs (AMD EPYC).", "Together these used 3.5 vCPU-hours."]}}